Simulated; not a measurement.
{"title": "Bi dissolved in IrSi", "series": ["Bi in silicides, on a metal's site", "Bi in silicides, on a non-metal's site", "Guests in IrSi, on the Ir site", "Guests in IrSi, on the Si site"], "method": "Plane-wave PAW DFT in our DFT code, in a neutral periodic cell of the ideal crystal, of fixed size, at 0 K, with no zero-point energy or spin–orbit coupling. The learned potential PET-OMat-S 1.0 proposed starting structures, and gives none of the values. r²SCAN relaxed them with quicker settings: a 2×2×2 k-mesh, a smearing of 0.2 eV, coarser grids, larger cores for a host's late metals, and plane waves that fade out around 390 eV. r²SCAN's energies are single points at those structures, on a 6×6×5 mesh (interpolated from a coarser one) with that cutoff at 570 eV and a search for lower electronic and magnetic states, and are extrapolated from a smearing of 0.1 eV to none. PBEsol, RPBE and optB86b-vdW gave single points on the coarse mesh, with spin only where r²SCAN has moments and with those structures stretched to each one's own lattice, and take r²SCAN's correction for the mesh.", "definitions": "A solution energy is that of putting one guest atom in the crystal, and is positive where that costs energy. The guest comes from rhombohedral Bi. A removed host atom goes to a reservoir at either of two limits. Each is where the host meets that pure element (face-centred cubic Ir; diamond-cubic Si) or, if that comes first, where the other element's vacancies cost nothing. Each method has its own limits, which are named as in r²SCAN. These are outer bounds, which ignore antisites, the host's other compounds and any that the guest would form. A relaxation volume is by how much the defect would swell the crystal at a fixed shape (which the bulk modulus also assumes), from the cell's pressure. The strain energy is roughly what that swelling would take off the solution energy, and hasn't been taken off. A route's highest saddle includes the making of any vacancy, and so is its activation energy in equilibrium, along its easiest direction. Routes and sites that aren't listed aren't compared, and may be lower.", "known_errors": "These solution energies haven't been checked against measurements. In compounds, activation energies were on average 51% off the measured ones, and 9 of 10 were too high. That misses our mark for the values. In tests, a final mesh 1.6 times as dense moved 9 solution energies by 0.03 eV on average (0.9% of their size, and 0.06 eV at most). Cells of twice the size moved 15 solution energies by 0.05 eV on average (1.4% of their size, and 0.19 eV at most). VASP in our DFT code's place moved 9 solution energies by 0.01 eV on average (0.3% of their size, and 0.03 eV at most).", "doubts": ["Some of these results are doubtful; see the notes after them."], "host": {"name": "IrSi", "structure": "MnP type", "space_group": "Pnma (62)", "r²SCAN lattice constants, Å": [5.54, 3.259, 6.265], "r²SCAN bulk modulus, GPa": 242, "supercell": "96 sites, at least 11.61 Å from their images", "formation energy, eV per atom": {"r²SCAN": -0.73, "PBEsol": -0.73, "RPBE": -0.66, "optB86b-vdW": -0.65}, "r²SCAN mean Bader charges, e": {"Ir": -1.32, "Si": 1.32}, "r²SCAN chemical potentials, in eV from the pure elements'": {"Ir-rich": {"Ir": 0.0, "Si": -1.46}, "Si-rich": {"Ir": -1.46, "Si": 0.0}}}, "sites": {"on the Ir site": {"solution energy, eV": {"against pure Ir": {"r²SCAN": 4.33, "PBEsol": 4.22, "RPBE": 3.96, "optB86b-vdW": 3.82}, "Ir-rich": {"r²SCAN": 4.33, "PBEsol": 4.22, "RPBE": 3.96, "optB86b-vdW": 3.82}, "Si-rich": {"r²SCAN": 2.87, "PBEsol": 2.76, "RPBE": 2.64, "optB86b-vdW": 2.53}}, "agreement": "r²SCAN, PBEsol, RPBE and optB86b-vdW put its value against pure Ir from 3.82 to 4.33 eV, a spread of 12% of r²SCAN's value.", "in r²SCAN": {"guest's nearest atoms' distances, Å": {"Si": [2.72, 2.76, 2.77, 2.77, 2.78, 3.11], "Ir": [2.77, 2.82, 2.85, 2.86, 3.26, 3.29]}, "guest's Bader charge, e": 0.48, "guest's Bader volume, Å³": 18.9, "guest's moment, μB": 0.0, "relaxation volume, Å³": 16.6, "those distances in the perfect crystal, Å": {"Si": [2.4, 2.4, 2.44, 2.46, 2.56, 2.56], "Ir": [2.83, 2.83, 3.04, 3.04]}, "guest's distance from the site, Å": 0.19, "largest move of a host atom, Å": 0.49, "strain energy of the fixed cell, eV": 0.15, "atoms around the guest (x y z from it, Å)": "Si -2.02 -0.02 -1.82; Si 1.96 1.79 -0.76; Ir 2.67 -0.01 0.72; Si 1.96 -1.81 -0.76; Si -1.07 1.85 1.76; Si -1.06 -1.87 1.76; Ir -2.73 -0.05 0.72; Ir 0.04 1.58 -2.37; Ir 0.03 -1.59 -2.37; Si 1.37 -0.01 2.79; Ir 0.04 3.26 0.18; Ir 0.04 -3.28 0.18"}}, "on the Si site": {"solution energy, eV": {"against pure Si": {"r²SCAN": 2.89, "PBEsol": 2.91, "RPBE": 2.82, "optB86b-vdW": 2.68}, "Ir-rich": {"r²SCAN": 1.43, "PBEsol": 1.45, "RPBE": 1.49, "optB86b-vdW": 1.39}, "Si-rich": {"r²SCAN": 2.89, "PBEsol": 2.91, "RPBE": 2.82, "optB86b-vdW": 2.68}}, "agreement": "r²SCAN, PBEsol, RPBE and optB86b-vdW put its value against pure Si from 2.68 to 2.91 eV, a spread of 8% of r²SCAN's value.", "in r²SCAN": {"guest's nearest atoms' distances, Å": {"Ir": [2.63, 2.63, 2.67, 2.69, 2.7, 2.73], "Si": [2.88, 2.88, 3.35, 3.35, 3.42]}, "guest's Bader charge, e": 0.7, "guest's Bader volume, Å³": 17.4, "guest's moment, μB": 0.0, "relaxation volume, Å³": 13.2, "those distances in the perfect crystal, Å": {"Ir": [2.4, 2.4, 2.44, 2.46, 2.56, 2.56], "Si": [2.71, 2.71]}, "guest's distance from the site, Å": 0.16, "largest move of a host atom, Å": 0.34, "strain energy of the fixed cell, eV": 0.1, "atoms around the guest (x y z from it, Å)": "Ir -1.08 -1.95 1.41; Ir -1.08 1.95 1.41; Ir 1.80 -0.01 -1.97; Ir 1.78 -1.87 0.78; Ir 1.78 1.87 0.78; Ir -1.07 0.00 -2.51; Si -2.11 1.68 -1.00; Si -2.11 -1.68 -1.00; Si 0.00 3.34 -0.20; Si 0.00 -3.34 -0.20; Si 2.69 0.00 2.10; Si -2.74 0.00 2.14"}}}, "compared": {"Ir-rich": {"lowest of these sites": {"r²SCAN": "Si site", "PBEsol": "Si site", "RPBE": "Si site", "optB86b-vdW": "Si site"}, "each route's highest saddle over the guest on its lowest site, eV": {"by Si vacancies": {"PBEsol": 3.09, "RPBE": 2.72, "optB86b-vdW": 3.06}}}, "Si-rich": {"lowest of these sites": {"r²SCAN": "Ir site", "PBEsol": "Ir site", "RPBE": "Ir site", "optB86b-vdW": "Ir site"}, "each route's highest saddle over the guest on its lowest site, eV": {"by Si vacancies": {"r²SCAN": 4.4, "PBEsol": 4.69, "RPBE": 4.23, "optB86b-vdW": 4.52}}}}, "notes_on_the_results": {"doubts": ["The route by Si vacancies has doubts, which its own record lists."]}, "run_times": ["r²SCAN relaxation of the perfect supercell, in our DFT code (96 atoms): 40 s on 16 vCPUs (AMD EPYC).", "r²SCAN single points at the full cutoff, on the fine mesh with a search for lower electronic states, and on the coarse mesh, in our DFT code, 3 runs (96 atoms): 29 to 37 s each on one H100.", "single points in PBEsol, RPBE, optB86b-vdW, in our DFT code, 3 runs (96 atoms): 9 to 12 s each on one H100.", "relaxations of a reference crystal or molecule in each functional, in our DFT code, 8 runs (1 to 8 atoms): 8 to 105 s each on 8 vCPUs (AMD EPYC, AMD EPYC 9755).", "a search for single sites' forms with the learned potential PET-OMat-S 1.0, which only proposes structures, 2 runs (96 atoms): 43 to 51 s each on 4 vCPUs (Intel Xeon).", "r²SCAN relaxations of one site, in our DFT code, 2 runs (96 atoms): 44 to 84 s each on 8 vCPUs (AMD EPYC 9755)."]}